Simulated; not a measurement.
{"formula": "YSc2", "space_group": "R-3m", "property": "relaxed structure and formation energy", "method": {"name": "r²SCAN", "program": "dft", "known_error": "On alloys and other crystals with few anions or none in our tests, it missed measured formation enthalpies by 0.05 eV per atom and volumes by 1.5% on average. Its competing phases and elements may have used any of our builds. Put on one zero, their energies agreed within 0.13 meV per atom in nine of ten, but about one magnetic run in fifty ended in another state."}, "notes": ["A learned potential took the relaxation's first steps, and DFT finished it. No distortion of lower symmetry was looked for, except any that an order of spins or orbitals brings, so the crystal may be unstable against one.", "The hull is built from a list of measured and predicted phases of these elements, in the same method. Most of those were relaxed by a learned potential and then loosely by DFT, which in a few left the potential's cell as it was.", "In our tests the cohesive energies of 22 transition metals missed by 0.4 eV per atom on average, and a compound carries its elements' errors in proportion.", "The states at the Fermi level are averaged over about 0.1 eV.", "The formation energy is relative to hcp Y (ferromagnetic in r²SCAN, unlike the real metal; the moments lower that metal by about 40 meV per Y atom) and hcp Sc (ferromagnetic in r²SCAN, unlike the real metal; the moments lower that metal by about 40 meV per Sc atom).", "r²SCAN can give a metal moments that are too large, or that the real one lacks, and can choose the wrong order."], "structure": {"cell": {"a": 3.406, "c": 24.692}, "sites": [["Y", "3a", 0, 0, 0], ["Sc", "6c", 0, 0, 0.2197]], "relaxed_in": "r²SCAN", "before_relaxation": {"source": "a calculated one, made by putting other elements into a structure from the Materials Project or the Crystallography Open Database and relaxing it with the learned potential PET-OMat", "space_group": "R-3m", "cell": {"a": 3.401, "c": 24.247}, "sites": [["Y", "3a", 0, 0, 0], ["Sc", "6c", 0, 0, 0.2187]]}}, "values": {"formation_energy_eV_per_atom": 0.059, "energy_above_hull_meV_per_atom": 59, "cohesive_energy_eV_per_atom": 4.0, "band_gap_eV": 0.0, "states_at_fermi_level_per_eV_per_atom": 0.81, "unenhanced_sommerfeld_coefficient_mJ_per_K2_per_mol_of_atoms": 1.92, "density_g_per_cm3": 3.59, "volume_Å3_per_atom": 27.57, "magnetic_order": "antiferromagnetic", "kind_of_order_is_decided_in_this_method": true, "net_moment_μB_per_formula_unit": 0.0, "dimensions_of_bonding": 3, "is_polar": false, "nearest_neighbours_Å": {"Sc–Sc": 3.28, "Y–Y": 3.41}, "neighbours": {"Y": "6 Y at 3.41 Å and 6 Sc at 3.43 Å [cuboctahedron]", "Sc": "9 Sc (3 at 3.28 and 6 at 3.41 Å) and 3 Y at 3.43 Å [anticuboctahedron]"}, "lowest_mixture_of_other_formulas": [{"formula": "Sc", "share_of_atoms": 0.667}, {"formula": "Y", "share_of_atoms": 0.333}], "energy_above_that_mixture_meV_per_atom": 59}, "notes_on_the_results": {"notes": ["Another structure of this formula, one from Alexandria in space group C2/m, lies 20 meV per atom below the crystal. That structure has a formation energy of 0.038 eV per atom and 27.7 Å³ per atom, and is listed with 6 atoms in its primitive cell. On its own mesh of k-points, that structure's gap is zero in r²SCAN."]}, "run_times": {"relaxation_and_ground_state": ["The learned potential PET-MAD, first guess at the structure, which DFT may not use (3 atoms): 10 s on 4 vCPUs (AMD EPYC).", "r²SCAN single point (3 atoms, 121 k-points, spin-polarised): 5 s on 4 vCPUs (AMD EPYC).", "r²SCAN relaxation, 4 runs (3 atoms, spin-polarised): from 22 s (578 k-points, 5 steps) to 65 s (3,200 k-points, 4 steps) on 4 vCPUs, summing to 3.1 min.", "r²SCAN single point, 8 runs (light settings): from 6 s (3 atoms, 675 k-points) to 21 s (6 atoms, 361 k-points, spin-polarised) on 4 vCPUs, summing to 98 s.", "r²SCAN single point, 5 runs (spin-polarised, light settings): from 12 s (6 atoms, 392 k-points) to 36 s (12 atoms, 200 k-points) on 16 vCPUs, summing to 94 s.", "r²SCAN single point with band energies (3 atoms, 3,200 k-points, bands at 276 k-points, spin-polarised): 70 s on 4 vCPUs (Intel Xeon 6975P-C).", "Together these used 50 vCPU-minutes."]}}